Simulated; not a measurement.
{"formula": "Sb2Se3", "space_group": "C2/m", "property": "point defect", "of": {"defect": "Sn on Sb's site", "site": ["Sb", "4i", 0.1142, 0, 0.4524]}, "method": {"name": "DD-RSH-CAM supercell at one k-point, with the atoms held where r²SCAN+rVV10 left them after a search in PBEsol, and corrected for its size", "program": "VASP 6.6.1, with our DFT code for the band gap and the permittivities, our DFT code for the step to the valence-band top, and pydefect 0.10.1 for the correction", "known_error": "Seventeen donors' levels were 0.19 eV from measured ones on average, but the six deeper than 0.1 eV were 0.4 off and the worst 1.7. Any check of this hybrid's levels against measurement, here or in the notes, used r²SCAN's step from the supercell's highest filled level to the valence-band top. None was repeated with the hybrid's own step, which is used here. That step is calculated in our DFT code, and is taken to be the same in VASP."}, "notes": ["Only the nearest neighbours are listed, so longer bonds may be left out.", "The remaining notes are on the crystal's structure and ground state.", "Without spin–orbit coupling, a narrow gap in r²SCAN+rVV10 of a compound of Sb, Te, Hg or Tl can be too wide as well as too narrow."], "caution": "Some of these results are doubtful; see the notes after them.", "structure": {"cell": {"a": 14.096, "b": 4, "c": 9.913, "beta": 96.68}, "sites": [["Sb", "4i", 0.1142, 0, 0.4524], ["Sb", "4i", 0.3044, 0, 0.8632], ["Se", "4i", 0.1245, 0, 0.9616], ["Se", "4i", 0.2761, 0, 0.3452], ["Se", "4i", 0.4689, 0, 0.7088]], "relaxed_in": "r²SCAN+rVV10", "starting_structure": "a guess, made by putting other elements into another crystal's structure, and relaxing or resizing it with learned potentials"}, "values": {"host_band_gap_eV": 0.73, "stable_charges": [1, -1], "transition_levels": [{"charges": "+1/-1", "above_valence_band_eV": 0.14, "below_conduction_band_eV": 0.59}]}, "ground_state": {"method": "r²SCAN+rVV10", "program": "our DFT code", "energy_above_hull_meV_per_atom": 16, "magnetic_order": "none"}, "notes_on_the_results": {"notes": ["Charges from +1 to −1 were calculated, in a supercell of 50 atoms whose images lie 9.9 Å apart. There, at one mean-value k-point, away from Γ, VASP relaxed ten defect structures with PBEsol, and then, with r²SCAN+rVV10, the best at each charge that the defect held. A relaxation stops, often at its first step in the second functional, once it is predicted to gain under 4 meV more in the first or 8 meV in the second, and that gain is counted. One that runs out of steps may have up to 50 meV left. The size correction (after Kumagai and Oba) uses a static permittivity of 19 to 121 by axis. Of two sites it is on the one that is lowest at a charge of −1, by 0.19 eV in PBEsol. Its other charges were started only there, and on another site its levels may differ.", "VASP then ran DD-RSH-CAM on three of the defect's structures and on the perfect cell, with the atoms held. Those are the states that were stable in r²SCAN or might become so, and the hybrid hasn't tested any other charge. The valence-band top is the perfect cell's highest level, moved by DD-RSH-CAM's own step from its k-point to the true top, and the gap of 0.7 eV is DD-RSH-CAM's by our DFT code. These values leave out spin–orbit coupling, which narrows the ground state's gap by 0.07 eV. The step from the perfect cell's highest filled level to the valence-band top is 0.29 eV, by two DD-RSH-CAM runs in our DFT code on r²SCAN+rVV10's structures: the perfect supercell at its one k-point, and the crystal's own cell on a k-mesh. Having only one k-point shifts that level, usually downwards through the exact exchange, and counting the step from it cancels that error. DD-RSH-CAM's share of exact exchange falls from 100% at short range to 6% at long range, which is the inverse of the crystal's electronic permittivity, and is half way between at 0.4 Å.", "As the Fermi level rises through the gap, the defect's charge goes from +1 to −1. (+1/−1) lies 0.14 eV above the valence-band top and 0.59 eV below the conduction-band bottom. It takes more than one electron at once (negative U), and there the charge 0 lies 0.14 eV higher by a hydrogen-like estimate.", "Counting from the valence-band top, the study from r²SCAN+rVV10's energies, in HSE06's gap of 0.8 eV, has (+1/−1) at 0.12 eV. That puts (+1/−1) 0.71 eV below HSE06's conduction-band bottom.", "At a charge of −1, it has 5 Se at 2.71 to 3.11 Å and 1 Sb at 3.25 Å, where Sb had 5 Se at 2.63 to 3.11 Å. At a charge of +1, it has 5 Se at 2.56 to 2.80 Å, where Sb had 5 Se at 2.63 to 3.11 Å, and lies 0.5 Å off the site.", "The remaining notes are on the crystal's structure and ground state.", "The crystal lies 16 meV per atom above another structure of this formula, a measured one (COD 1537807) in space group Pnma, whose strongest bonds, judged by their lengths, form chains."]}, "run_times": {"this_property": ["Our DFT code, r²SCAN DFPT permittivity and Born charges with their ground state (10 atoms, 144 k-points, further k-points of its own for the field's response): 1.7 min on 16 vCPUs (AMD EPYC).", "Our DFT code, RPA@r²SCAN dielectric matrix at one q-point with its ground state (10 atoms, 3 k-points, 1,158 empty bands, 150 eV screening cutoff): 29 s on 16 vCPUs (AMD EPYC).", "Our DFT code, DD-RSH-CAM single point (10 atoms, 60 k-points): 1.8 min on 16 vCPUs (AMD EPYC).", "Our DFT code, DD-RSH-CAM's screened stand-in single point with band energies (10 atoms, 60 k-points, bands at 7 k-points): 3.9 min on 16 vCPUs (AMD EPYC).", "Our DFT code, r²SCAN single point, 2 runs (10 atoms): 9 s (40 k-points) and 14 s (144 k-points) on 4 vCPUs (AMD EPYC).", "Our DFT code, r²SCAN single point with band energies (10 atoms, 96 k-points, bands at 141 k-points): 16 s on 16 vCPUs (AMD EPYC).", "Our DFT code, r²SCAN single point with band energies, 4 runs (10 atoms): from 12 s (96 k-points, bands at 10 k-points) to 18 s (96 k-points, bands at 39 k-points) on 4 vCPUs (AMD EPYC), summing to 61 s.", "Our DFT code, HSE06 single point with band energies (10 atoms, 60 k-points, bands at 7 k-points): 3.3 min on 16 vCPUs (AMD EPYC).", "Our DFT code, r²SCAN DFPT Γ-point phonons, permittivity and Born charges with their ground state (10 atoms, 144 k-points, further k-points of its own for the field's response): 2.8 min on 16 vCPUs (AMD EPYC).", "pydefect, finite-size charge corrections, 11 runs: 2 to 3 s each on 4 vCPUs, summing to 27 s.", "Our DFT code, DD-RSH-CAM single point of the perfect supercell for the step to the valence-band top (50 atoms, 1 k-point): 14 s on 16 vCPUs (Intel Xeon).", "Our DFT code, DD-RSH-CAM single point with band edges for the step to the valence-band top (10 atoms, 84 k-points): 35 s on 16 vCPUs (Intel Xeon).", "Its runs, timed or not, include those on the perfect crystal, and the semilocal search for the defect's structures."]}}